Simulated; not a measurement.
{"material": "amorphous SiO₂/largely crystalline HfO₂ with an oxide layer of 75% Ge and 25% Ti", "family": "dipole layers between amorphous silica and largely crystalline hafnia", "design": {"dopant": "Ge", "codopant": "Ti", "share": 25}, "added_cations_1e14_per_cm2": {"Ge": 5.44, "Ti": 1.81}, "method": "Learned potentials made this structure. NEP89 quenched the two films, and PET-MAD relaxed them, and then, with every mass set to 25 u, melted the middle of the stack at 5000 K, held it at 3200 K for 4.5 ps, cooled it to 1400 K in 9 ps and then to 100 K, and relaxed it. r²SCAN at 500 eV (PAW, Γ point, dipole correction) then relaxed it for up to 12 steps, towards 0.12 eV/Å. Atoms tagged 0 stayed where the potentials put them, and those tagged 2 moved as one body. The undoped stacks' and crystalline oxides' values were calculated beforehand in the DFT code, with the same PAW files. A threshold shift is the vacuum step of a blank, which is the same stack with a layer of HfO₂, less this stack's.", "check_against_measurements": "This method missed its check: for six elements, differences between mean shifts were 0.32 V off, where 0.25 was allowed and predicting no change gives 0.44. That supports a large change's direction, and not its size. The other quantities are unchecked. No measured shift was compared for Ge. Measured with Ti alone, in other stacks: about +0.25 V for 1 nm of its oxide (Maeng et al., Applied Physics Letters 96, 082905, 2010).", "limits": "There is no silicon channel, gate metal or fixed charge, and the layer was put at the interface by hand. The potentials have no explicit long-range electrostatics. PET-MAD's energies favour large dipoles more than r²SCAN's do, so it probably exaggerates differences between layers. The slab's free faces can set its gap. The melt's height is fixed by an assumed volume for each oxide, which the added thickness mostly repeats.", "note": "This is one small glass. Its step scatters from glass to glass by 0.6 to 1.2 V, depending on the layer, so only the mean of many is a prediction. A state's shares are as the DFT code divides it among the atoms, and another division would give other shares.", "zero_of_the_shifts": "The blank only adds HfO₂ to HfO₂, which should shift nothing, yet its vacuum step lies 0.26 ± 0.05 V from that of the stack with no layer, for an unknown cause. So the zero of these shifts is unsure by about that much, and those from the blank were mostly more negative than the measured ones. This layer's mean shift is negative from the blank and positive from the stack with no layer, so the calculation doesn't show which way it moves a threshold.", "threshold_shift_of_all_cells_V": {"mean": -0.03, "standard_error": 0.064, "cells": 124, "mean_from_the_stack_with_no_layer": 0.237}, "r2SCAN": {"vacuum_step_hafnia_less_silica_eV": -0.623, "slab_gap_eV": 3.103, "highest_filled_state_shares": {"O": 0.93, "Si": 0.01, "Hf": 0.03, "Ge": 0.0, "Ti": 0.02}, "lowest_empty_state_shares": {"O": 0.21, "Si": 0.0, "Hf": 0.02, "Ge": 0.02, "Ti": 0.74}, "threshold_shift_V": 0.169, "largest_force_left_eV_per_angstrom": 0.106, "dopants": {"Ge": {"effective_coordination_number": 4.19, "oxygen_bond_angstrom": 1.785, "share_of_its_oxygens_on_Si": 0.2, "share_of_its_oxygens_on_Hf": 0.84}, "Ti": {"effective_coordination_number": 5.2, "oxygen_bond_angstrom": 1.938, "share_of_its_oxygens_on_Si": 0.2, "share_of_its_oxygens_on_Hf": 0.8}}, "Si_O_Si_bridges": 41, "oxygens_on_one_Si": 14, "O_O_bonds": 0}, "structure_from_the_learned_potentials": {"cell_angstrom": [10.5, 10.5, 29.0], "elements": "O O Si Si Si O O O Si O O Si O O Si O Si O Si Si O O O O O Si O Si O O O O Si O Si Si O O Si O O O O Si O O O O O O Si O O Si O O O O O O Si O Si O Si Si O O O Si Si O O O O O O O Hf O O Hf O Hf O Hf Hf O Hf O Hf Hf O O Hf O O O Hf O O O O O O Hf O O Hf O O Hf O O Hf O Hf O Hf O Hf Hf Hf O Hf O Hf O O O Hf O O O O O O O O O Hf O O Hf Ge O Ge O O Ge Ti O O O O Ge O O Ti O Ge O O O O Ge O O", "tags": "111000111001100110111010000111100000001000100111101011110011111010111000221111211121221112211211222122211221112111112111122122111212121122111112111111111111111111111111", "positions_angstrom": [[7.794, 3.425, 11.762], [9.619, 0.571, 10.616], [2.173, 6.017, 11.273], [5.177, 0.056, 6.792], [10.236, 8.836, 7.178], [8.065, 0.122, 8.492], [9.777, 3.201, 15.435], [4.858, 0.259, 12.627], [6.379, 2.829, 11.289], [1.141, 4.42, 7.572], [4.697, 5.555, 5.612], [2.694, 3.703, 13.295], [7.754, 0.739, 16.95], [2.021, 5.082, 5.207], [1.091, 3.98, 6.006], [3.726, 6.475, 11.403], [8.142, 0.527, 15.376], [6.965, 6.523, 6.755], [9.025, 9.955, 9.618], [4.619, 4.021, 9.115], [1.406, 6.142, 9.786], [5.476, 10.496, 8.355], [7.969, 6.83, 9.077], [4.266, 1.364, 6.393], [8.49, 2.088, 6.763], [3.159, 6.142, 5.738], [2.283, 10.496, 5.422], [5.231, 0.253, 9.909], [2.098, 4.58, 12.056], [1.454, 2.0, 10.359], [3.304, 4.908, 9.296], [9.384, 10.019, 6.382], [2.674, 8.983, 5.936], [4.204, 9.258, 6.513], [2.622, 1.268, 6.406], [8.585, 3.684, 6.419], [8.774, 4.814, 7.599], [2.877, 6.382, 7.325], [2.706, 1.606, 9.376], [6.706, 0.15, 6.186], [2.934, 7.616, 5.054], [1.292, 8.655, 6.767], [4.967, 8.185, 12.92], [8.154, 0.487, 6.914], [1.854, 2.555, 5.827], [8.174, 8.93, 10.548], [3.852, 2.634, 8.807], [4.23, 8.735, 16.518], [5.515, 3.924, 10.445], [9.471, 7.399, 6.986], [5.239, 5.05, 14.677], [7.084, 4.106, 5.828], [6.399, 6.884, 11.1], [4.577, 1.666, 13.288], [6.25, 1.424, 10.452], [7.624, 9.577, 14.887], [10.009, 3.853, 5.573], [5.543, 4.683, 7.976], [5.239, 9.325, 10.655], [9.032, 6.556, 11.336], [7.844, 7.337, 10.573], [5.599, 5.792, 13.281], [4.317, 9.371, 12.033], [2.164, 1.002, 7.965], [5.164, 6.8, 12.133], [2.068, 5.464, 8.388], [5.73, 2.668, 12.774], [3.659, 0.621, 10.19], [1.17, 6.914, 12.333], [8.352, 6.4, 7.618], [6.032, 5.204, 6.502], [10.206, 9.215, 8.759], [9.309, 3.338, 22.302], [1.804, 10.199, 21.683], [9.792, 1.802, 20.28], [7.709, 4.438, 20.376], [2.64, 8.252, 20.257], [10.131, 2.478, 12.788], [3.246, 8.599, 22.131], [2.327, 5.126, 19.928], [7.362, 6.846, 21.505], [8.502, 7.916, 15.344], [9.888, 8.683, 23.946], [5.85, 3.767, 20.982], [1.834, 1.604, 23.608], [3.015, 1.563, 21.945], [0.506, 0.011, 19.978], [4.986, 5.762, 21.027], [3.516, 0.204, 15.856], [4.063, 3.381, 22.098], [8.621, 1.42, 22.097], [0.946, 6.953, 19.849], [9.383, 8.685, 16.923], [6.745, 4.755, 22.842], [5.923, 0.002, 20.958], [0.828, 0.356, 12.947], [9.7, 7.033, 22.06], [7.147, 7.746, 23.873], [5.871, 6.619, 22.921], [4.963, 9.317, 19.485], [9.814, 10.174, 21.806], [1.439, 3.555, 21.808], [1.915, 8.651, 23.762], [6.759, 2.091, 21.637], [6.777, 6.99, 15.521], [0.56, 6.925, 23.521], [1.658, 6.815, 21.823], [1.901, 1.598, 20.151], [6.085, 7.426, 19.89], [1.827, 9.936, 18.066], [1.827, 5.03, 23.831], [8.139, 9.452, 18.432], [1.11, 8.787, 15.5], [7.495, 8.94, 20.292], [8.098, 3.555, 13.766], [2.682, 3.226, 18.345], [8.654, 5.243, 22.062], [9.519, 5.611, 17.204], [1.089, 3.405, 19.721], [10.462, 3.092, 18.047], [1.524, 9.016, 13.39], [2.958, 5.176, 22.122], [0.446, 3.387, 23.502], [4.706, 6.867, 18.313], [8.317, 8.542, 22.468], [9.83, 1.422, 23.79], [3.387, 8.701, 18.433], [10.104, 5.241, 19.865], [7.372, 0.731, 19.457], [7.314, 10.336, 22.466], [3.19, 5.26, 17.875], [9.85, 5.213, 23.843], [9.804, 8.003, 13.737], [5.331, 8.391, 21.684], [10.339, 8.576, 19.641], [1.62, 0.95, 15.779], [3.876, 6.766, 23.183], [4.242, 0.023, 22.369], [9.897, 0.28, 18.252], [7.872, 3.687, 17.967], [8.605, 1.952, 18.438], [4.567, 1.559, 20.31], [4.251, 0.987, 17.603], [0.622, 10.272, 23.396], [9.932, 6.525, 12.791], [3.109, 9.658, 14.242], [0.304, 1.388, 11.57], [4.541, 1.538, 14.883], [5.049, 3.789, 18.99], [4.156, 2.265, 18.733], [0.418, 1.908, 14.508], [3.852, 4.317, 14.22], [7.592, 6.595, 18.796], [4.629, 5.814, 16.075], [2.088, 6.993, 18.154], [8.51, 5.136, 18.752], [9.795, 0.46, 15.373], [7.782, 1.696, 14.369], [0.488, 9.957, 16.616], [6.63, 8.56, 17.6], [5.513, 7.437, 16.667], [9.293, 5.31, 13.828], [2.74, 9.078, 11.798], [6.586, 4.199, 14.91], [3.207, 2.298, 12.665], [0.019, 4.274, 16.666], [1.669, 4.854, 16.649], [1.57, 3.274, 14.36]]}, "structure_after_r2SCAN": {"cell_angstrom": [10.5, 10.5, 29.0], "elements": "O O Si Si Si O O O Si O O Si O O Si O Si O Si Si O O O O O Si O Si O O O O Si O Si Si O O Si O O O O Si O O O O O O Si O O Si O O O O O O Si O Si O Si Si O O O Si Si O O O O O O O Hf O O Hf O Hf O Hf Hf O Hf O Hf Hf O O Hf O O O Hf O O O O O O Hf O O Hf O O Hf O O Hf O Hf O Hf O Hf Hf Hf O Hf O Hf O O O Hf O O O O O O O O O Hf O O Hf Ge O Ge O O Ge Ti O O O O Ge O O Ti O Ge O O O O Ge O O", "tags": "111000111001100110111010000111100000001000100111101011110011111010111000221111211121221112211211222122211221112111112111122122111212121122111112111111111111111111111111", "positions_angstrom": [[7.841, 3.418, 11.671], [9.622, 0.618, 10.564], [2.236, 5.989, 11.234], [5.177, 0.056, 6.792], [10.236, 8.836, 7.178], [8.065, 0.122, 8.492], [9.798, 3.148, 15.311], [4.909, 0.216, 12.579], [6.418, 2.815, 11.234], [1.141, 4.42, 7.572], [4.697, 5.555, 5.612], [2.76, 3.653, 13.218], [7.788, 0.659, 16.812], [2.021, 5.082, 5.207], [1.091, 3.98, 6.006], [3.789, 6.442, 11.353], [8.178, 0.427, 15.241], [6.965, 6.523, 6.755], [9.033, 9.966, 9.612], [4.622, 4.01, 9.105], [1.428, 6.153, 9.772], [5.476, 10.496, 8.355], [7.962, 6.866, 9.056], [4.266, 1.364, 6.393], [8.49, 2.088, 6.763], [3.159, 6.142, 5.738], [2.283, 10.496, 5.422], [5.237, 0.236, 9.909], [2.158, 4.544, 11.996], [1.475, 2.034, 10.324], [3.298, 4.886, 9.289], [9.384, 10.019, 6.382], [2.674, 8.983, 5.936], [4.204, 9.258, 6.513], [2.622, 1.268, 6.406], [8.585, 3.684, 6.419], [8.774, 4.814, 7.599], [2.877, 6.382, 7.325], [2.729, 1.608, 9.362], [6.706, 0.15, 6.186], [2.934, 7.616, 5.054], [1.292, 8.655, 6.767], [4.98, 8.136, 12.899], [8.154, 0.487, 6.914], [1.854, 2.555, 5.827], [8.226, 8.934, 10.571], [3.865, 2.627, 8.77], [4.262, 8.687, 16.385], [5.507, 3.908, 10.439], [9.471, 7.399, 6.986], [5.297, 4.982, 14.613], [7.084, 4.106, 5.828], [6.477, 6.886, 11.117], [4.642, 1.632, 13.221], [6.27, 1.41, 10.411], [7.685, 9.463, 14.772], [10.009, 3.853, 5.573], [5.543, 4.683, 7.976], [5.248, 9.295, 10.629], [9.125, 6.534, 11.247], [7.904, 7.34, 10.562], [5.651, 5.722, 13.217], [4.33, 9.326, 12.016], [2.164, 1.002, 7.965], [5.213, 6.764, 12.105], [2.068, 5.464, 8.388], [5.818, 2.624, 12.737], [3.67, 0.622, 10.184], [1.233, 6.862, 12.308], [8.352, 6.4, 7.618], [6.032, 5.204, 6.502], [10.206, 9.215, 8.759], [9.304, 3.274, 22.155], [1.798, 10.135, 21.536], [9.811, 1.752, 20.129], [7.709, 4.35, 20.229], [2.645, 8.186, 20.114], [10.14, 2.47, 12.729], [3.24, 8.535, 21.985], [2.312, 5.069, 19.773], [7.358, 6.782, 21.365], [8.55, 7.793, 15.249], [9.882, 8.618, 23.8], [5.841, 3.692, 20.844], [1.828, 1.54, 23.461], [3.009, 1.498, 21.798], [0.514, -0.038, 19.838], [4.986, 5.695, 20.886], [3.542, 0.146, 15.746], [4.058, 3.317, 21.951], [8.615, 1.356, 21.95], [0.952, 6.889, 19.698], [9.412, 8.611, 16.798], [6.739, 4.691, 22.696], [5.926, -0.052, 20.819], [0.877, 0.351, 12.854], [9.694, 6.968, 21.914], [7.141, 7.681, 23.726], [5.866, 6.555, 22.774], [4.971, 9.273, 19.352], [9.809, 10.11, 21.66], [1.433, 3.49, 21.662], [1.909, 8.586, 23.615], [6.752, 2.025, 21.518], [6.793, 6.927, 15.415], [0.555, 6.861, 23.375], [1.652, 6.75, 21.676], [1.917, 1.533, 20.0], [6.085, 7.359, 19.759], [1.836, 9.867, 17.951], [1.821, 4.966, 23.684], [8.171, 9.377, 18.321], [1.165, 8.717, 15.392], [7.502, 8.867, 20.165], [8.134, 3.486, 13.686], [2.684, 3.166, 18.191], [8.648, 5.178, 21.916], [9.495, 5.559, 17.049], [1.087, 3.342, 19.575], [10.465, 3.04, 17.899], [1.535, 8.98, 13.291], [2.952, 5.111, 21.976], [0.44, 3.323, 23.356], [4.71, 6.823, 18.192], [8.311, 8.478, 22.321], [9.824, 1.358, 23.643], [3.4, 8.646, 18.307], [10.1, 5.175, 19.703], [7.406, 0.665, 19.346], [7.308, 10.271, 22.319], [3.207, 5.208, 17.732], [9.845, 5.149, 23.696], [9.851, 7.977, 13.639], [5.325, 8.326, 21.538], [10.346, 8.515, 19.502], [1.641, 0.881, 15.681], [3.87, 6.702, 23.036], [4.236, -0.041, 22.223], [9.917, 0.215, 18.112], [7.871, 3.615, 17.81], [8.61, 1.886, 18.289], [4.593, 1.551, 20.174], [4.254, 0.908, 17.508], [0.616, 10.208, 23.249], [9.989, 6.484, 12.723], [3.135, 9.625, 14.114], [0.323, 1.403, 11.511], [4.563, 1.503, 14.814], [5.04, 3.764, 18.831], [4.16, 2.228, 18.588], [0.451, 1.845, 14.432], [3.907, 4.257, 14.157], [7.583, 6.517, 18.667], [4.655, 5.757, 15.984], [2.111, 6.937, 18.015], [8.497, 5.061, 18.611], [9.831, 0.379, 15.244], [7.827, 1.611, 14.246], [0.509, 9.876, 16.504], [6.65, 8.494, 17.508], [5.538, 7.393, 16.559], [9.284, 5.31, 13.774], [2.763, 9.019, 11.717], [6.635, 4.125, 14.854], [3.302, 2.276, 12.553], [0.024, 4.237, 16.535], [1.667, 4.818, 16.513], [1.637, 3.181, 14.261]]}, "run_times": ["melt and quench of 2 cells with the learned potential PET-MAD, 64 runs (168 atoms): 2,478 to 6,967 s each on 4 vCPUs (AMD EPYC, Intel Xeon).", "r²SCAN relaxation, 127 runs (168 atoms): 91 to 1,007 s each on 16 vCPUs (AMD EPYC, Intel Xeon).", "HSE06 single point, 4 runs (168 atoms): 656 to 1,028 s each on 16 vCPUs (AMD EPYC, Intel Xeon)."]}